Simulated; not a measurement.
{"formula": "CaSO4", "space_group": "P6_222", "property": "relaxed structure and formation energy", "method": {"name": "r²SCAN", "program": "dft", "known_error": "On oxides and halides in our tests, it missed measured formation enthalpies by 0.07 eV per atom and volumes by 1% on average. Its competing phases and elements may have used any of our builds. Put on one zero, their energies agreed within 0.13 meV per atom in nine of ten, but about one magnetic run in fifty ended in another state."}, "notes": ["A learned potential took the relaxation's first steps, and DFT finished it. No distortion of lower symmetry was looked for, except any that an order of spins or orbitals brings, so the crystal may be unstable against one.", "The hull is built from a list of measured and predicted phases of these elements, in the same method. Most of those were relaxed by a learned potential and then loosely by DFT, which in a few left the potential's cell as it was.", "The formation energy is relative to fcc Ca, orthorhombic S₈ and O₂ molecules.", "A real form can lie above another if it is made at high pressure or temperature. DFT can also misrank two forms, as r²SCAN puts rutile above anatase, and hcp Co above bcc.", "The gap in r²SCAN is typically 20 to 30% too narrow, by our tests."], "values": {"formation_energy_eV_per_atom": -2.378, "energy_above_hull_meV_per_atom": 13, "cohesive_energy_eV_per_atom": 5.11, "band_gap_eV": 6.54, "gap_is_direct": true, "least_direct_gap_eV": 6.54, "density_g_per_cm3": 2.55, "volume_Å3_per_atom": 14.75, "magnetic_order": "none", "dimensions_of_bonding": 3, "is_polar": false, "nearest_neighbours_Å": {"S–O": 1.48, "Ca–O": 2.38}, "neighbours": {"Ca": "8 O (4 at 2.38 and 4 at 2.54 Å)", "S": "4 O at 1.48 Å", "O": "1 S at 1.48 Å and 2 Ca at 2.38 and 2.54 Å"}, "lowest_mixture_of_other_formulas": [{"formula": "CaS2O7", "space_group": "P-1", "share_of_atoms": 0.833, "formation_energy_eV_per_atom": -1.92, "structure_is_by_analogy": true}, {"formula": "CaO", "space_group": "Fm-3m", "share_of_atoms": 0.167, "formation_energy_eV_per_atom": -3.219, "structure_is_from": "the Materials Project"}], "energy_above_that_mixture_meV_per_atom": -242}, "measured": ["Measured at an unlisted temperature: a = 6.969 Å and c = 6.300 Å (Christensen et al., Chemistry of Materials 20, 2124, 2008; COD 9017401). The relaxed volume is 0.2% larger. In the measured cell, the relaxed fractional coordinates put every atom within 0.01 Å of its measured place.", "Measured on CaSO4 (Cmcm): cohesive energy 2887.8 kJ/mol (298 K, enthalpy of atomisation at 298.15 K).", "Measured on CaSO4 (Cmcm): cohesive energy 2887.8 kJ/mol (298.15 K, enthalpy of atomisation at 298 K).", "Measured: density 2.57 g/cm³ (anhydrite III, hexagonal).", "Measured: density 2.58 g/cm³ (α-CaSO4 III (soluble anhydrite)).", "Measured: density 2558 kg/m³, or 2.558 g/cm³ (γ (soluble anhydrite), hexagonal, may retain under 0.05 H2O, X-ray density).", "Measured: formation enthalpy -1420.8 kJ/mol (β, 298 K, soluble form).", "Measured: formation enthalpy -340.27 kcal/mol (soluble, α).", "Measured: formation enthalpy -1423.7 kJ/mol, or -2.4593 eV/atom (soluble α, 298.15 K).", "Measured: volume 14.72 Å³/atom (diffraction).", "Measured: volume 14.73 Å³/atom (diffraction)."], "structure": {"cell": {"a": 6.987, "c": 6.28}, "sites": [["Ca", "3c", 0.5, 0, 0], ["S", "3d", 0.5, 0, 0.5], ["O", "12k", 0.1363, 0.4472, 0.3082]], "relaxed_in": "r²SCAN", "before_relaxation": {"source": "a measured one from the Crystallography Open Database", "space_group": "P6_222", "cell": {"a": 6.969, "c": 6.3}, "sites": [["Ca", "3c", 0.5, 0, 0], ["S", "3d", 0.5, 0, 0.5], ["O", "12k", 0.1365, 0.4471, 0.3076]]}}, "notes_on_the_results": {"notes": ["Through its 8 O, Ca shares edges with 4 Ca and 2 S, and corners with 4 S. Through its 4 O, S shares edges with 2 Ca, and corners with 4 Ca.", "The crystal lies 13 meV per atom above another structure of this formula, a measured one (COD 9017811) in space group Cmcm. That structure has a formation energy of −2.392 eV per atom and 12.7 Å³ per atom, and is listed with 12 atoms in its primitive cell. On its own mesh of k-points, that structure's gap is 6.9 eV in r²SCAN.", "The relaxed crystal is itself among the listed phases, one from the Materials Project, and the Materials Project or the COD lists a sample in its space group.", "No moments survive from a start with parallel spins.", "The band gap is direct, at Γ."]}, "run_times": {"relaxation_and_ground_state": ["r²SCAN single point, 2 runs (18 atoms): 18 s (4×4×4 k-mesh, spin-polarised) and 26 s (162 k-points) on 4 vCPUs (AMD EPYC).", "r²SCAN relaxation (18 atoms, 4×4×4 k-mesh, 5 steps): 23 s on 4 vCPUs (AMD EPYC).", "r²SCAN single point with band energies, 2 runs (18 atoms, 4×4×4 k-mesh): 12 s (bands at 3 k-points) and 21 s (bands at 40 k-points) on 4 vCPUs (AMD EPYC).", "Together these used 6.7 vCPU-minutes."]}}